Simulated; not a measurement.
{"material": "amorphous SiO₂/largely crystalline HfO₂ with an oxide layer of 50% La and 50% Zr, at 3.6×10¹⁴ cations/cm²", "family": "thinner and thicker dipole layers between amorphous silica and largely crystalline hafnia", "design": {"dopant": "La", "codopant": "Zr", "share": 50, "cations": 4}, "added_cations_1e14_per_cm2": {"La": 1.81, "Zr": 1.81}, "method": "Learned potentials made this structure. NEP89 quenched the two films, and PET-MAD relaxed them, and then, with every mass set to 25 u, melted the middle of the stack at 5000 K, held it at 3200 K for 4.5 ps, cooled it to 1400 K in 9 ps and then to 100 K, and relaxed it. r²SCAN at 500 eV (PAW, Γ point, dipole correction) then relaxed it for up to 12 steps, towards 0.12 eV/Å. Atoms tagged 0 stayed where the potentials put them, and those tagged 2 moved as one body. The undoped stacks' and crystalline oxides' values were calculated beforehand in the DFT code, with the same PAW files. A threshold shift is the vacuum step of a blank, which is the same stack with a layer of HfO₂, less this stack's. The blank's layer has as many cations as this one. What HSE06 adds to the blank is taken from a blank with eight. No cell was tested for whether bonds still join the silica to the hafnia.", "check_against_measurements": "At this dose the method failed its check. With La, Al and Y, mean shifts from the blank were 0.165 V off, where predicting no shift gives 0.166, though the three came out in the measured order. From the stack with no layer, which wasn't the check's zero, they were 0.05 V off. The measured values were interpolated or scaled from other doses, and the other elements and quantities are unchecked at this one. Measured with La alone, in other stacks: −55 mV for each 10¹⁴/cm² (Suarez-Segovia et al., IEEE Electron Device Letters), and −0.35 V from a cap of unknown dose (Sato et al., VLSI Symposium 2008). No measured shift was compared for Zr.", "limits": "There is no silicon channel, gate metal or fixed charge, and the layer was put at the interface by hand. The potentials have no explicit long-range electrostatics. PET-MAD's energies favour large dipoles more than r²SCAN's do, so it probably exaggerates differences between layers. The slab's free faces can set its gap. The melt's height is fixed by an assumed volume for each oxide, which the added thickness mostly repeats.", "note": "This is one small glass. Its step scatters from glass to glass by 0.6 to 1.2 V, depending on the layer, so only the mean of many is a prediction. A state's shares are as the DFT code divides it among the atoms, and another division would give other shares.", "zero_of_the_shifts": "The blank only adds HfO₂ to HfO₂, which should shift nothing, yet its vacuum step lies 0.21 ± 0.05 V from that of the stack with no layer, for an unknown cause. So the zero of these shifts is unsure by about that much, and those from the blank were mostly more negative than the measured ones.", "threshold_shift_of_all_cells_V": {"mean": -0.257, "standard_error": 0.071, "cells": 127, "mean_from_the_stack_with_no_layer": -0.046}, "r2SCAN": {"vacuum_step_hafnia_less_silica_eV": -1.463, "slab_gap_eV": 4.19, "highest_filled_state_shares": {"Si": 0.01, "O": 0.94, "Hf": 0.04, "La": 0.0, "Zr": 0.01}, "lowest_empty_state_shares": {"Si": 0.0, "O": 0.39, "Hf": 0.58, "La": 0.01, "Zr": 0.02}, "threshold_shift_V": -0.082, "largest_force_left_eV_per_angstrom": 0.094, "dopants": {"La": {"effective_coordination_number": 5.09, "oxygen_bond_angstrom": 2.417, "share_of_its_oxygens_on_Si": 0.55, "share_of_its_oxygens_on_Hf": 0.45}, "Zr": {"effective_coordination_number": 5.1, "oxygen_bond_angstrom": 2.072, "share_of_its_oxygens_on_Si": 0.4, "share_of_its_oxygens_on_Hf": 0.7}}, "Si_O_Si_bridges": 43, "oxygens_on_one_Si": 10, "O_O_bonds": 0}, "structure_from_the_learned_potentials": {"cell_angstrom": [10.5, 10.5, 28.0], "elements": "Si O Si Si Si O O O O Si O O Si O O O O O Si O O Si O O Si Si O Si O Si O O O O Si O O Si O Si O O O Si Si O Si Si Si O Si O O O Si O O O O O O O O Si O O O O O Si O O O Hf Hf Hf Hf Hf Hf O Hf O Hf O O O O O Hf Hf O O O O Hf O O O Hf O O O O O Hf O O O O Hf Hf Hf Hf O O O O O O O O Hf O Hf O O O Hf O O O O Hf O O O O Hf O Hf O O Hf O La La O O O O O Zr O Zr O", "tags": "11110110001110111110001100100110001001000111100100111100011001000011011112122121111121212221122221111212121121221211221111211221112211222222122211111111111", "positions_angstrom": [[8.798, 10.036, 11.121], [7.252, 9.88, 11.678], [6.473, 8.422, 11.641], [2.347, 7.416, 9.609], [8.864, 7.868, 6.481], [0.007, 2.209, 12.223], [1.421, 6.439, 10.493], [5.533, 2.681, 6.818], [7.373, 4.471, 6.178], [2.384, 2.802, 9.034], [3.022, 9.613, 12.943], [9.194, 3.612, 10.377], [3.8, 3.419, 13.835], [10.433, 10.126, 8.709], [4.675, 10.369, 10.771], [8.782, 0.794, 10.043], [9.079, 8.562, 10.398], [3.148, 1.612, 9.776], [8.123, 7.522, 9.558], [9.747, 3.645, 5.529], [7.304, 3.575, 8.622], [9.928, 2.061, 5.909], [7.777, 5.207, 14.092], [9.837, 10.274, 12.353], [4.35, 5.27, 8.938], [6.373, 3.944, 7.328], [2.694, 8.726, 10.48], [0.784, 9.171, 7.697], [3.167, 4.187, 8.819], [1.537, 5.908, 12.026], [0.422, 4.702, 12.086], [6.188, 0.344, 5.799], [8.029, 0.079, 7.645], [1.421, 7.861, 8.382], [0.084, 3.39, 11.169], [2.064, 2.247, 7.57], [4.922, 0.519, 8.152], [5.285, 3.492, 11.283], [10.311, 8.581, 6.56], [8.949, 4.845, 6.311], [3.718, 6.763, 9.017], [1.076, 6.867, 13.266], [7.122, 7.701, 12.936], [8.564, 4.484, 9.196], [4.651, 1.051, 9.689], [1.906, 10.106, 7.013], [2.13, 1.106, 6.437], [6.583, 4.18, 13.914], [5.07, 1.144, 6.652], [5.334, 5.141, 7.669], [3.733, 9.321, 11.547], [4.872, 8.198, 11.952], [5.584, 2.24, 10.273], [8.326, 5.948, 9.858], [7.746, 10.481, 6.039], [3.649, 1.097, 5.853], [9.071, 6.394, 5.806], [5.124, 4.814, 10.329], [3.984, 3.132, 12.234], [9.815, 1.931, 7.538], [0.899, 1.515, 5.438], [5.281, 9.81, 14.372], [9.45, 4.824, 7.868], [9.256, 0.728, 8.477], [8.181, 7.773, 7.966], [7.981, 8.925, 5.599], [3.08, 5.633, 12.335], [6.51, 3.675, 12.353], [8.751, 1.072, 5.322], [10.425, 1.012, 13.316], [6.642, 7.816, 10.155], [1.128, 3.136, 9.974], [6.757, 8.883, 17.476], [7.096, 9.181, 22.249], [5.332, 7.386, 17.379], [8.846, 6.597, 21.15], [5.343, 1.345, 21.148], [3.58, 4.732, 18.341], [5.344, 6.594, 21.151], [5.539, 7.318, 15.375], [7.192, 4.909, 18.584], [8.663, 8.018, 15.435], [8.864, 2.499, 15.933], [5.292, 6.17, 19.012], [1.842, 10.476, 22.619], [4.69, 0.41, 16.635], [0.099, 5.188, 20.671], [1.886, 6.324, 18.993], [0.095, 9.184, 22.25], [1.844, 6.595, 21.155], [0.091, 10.437, 20.666], [1.889, 1.28, 19.081], [0.098, 6.734, 17.04], [3.592, 10.432, 20.664], [0.095, 3.931, 22.252], [7.095, 2.458, 20.86], [1.842, 2.782, 22.675], [3.574, 3.128, 17.042], [8.671, 7.743, 17.388], [10.32, 3.826, 15.511], [8.876, 6.444, 19.067], [8.846, 8.032, 22.677], [2.636, 8.583, 15.604], [5.344, 10.474, 22.62], [7.209, 0.16, 18.493], [0.095, 7.714, 20.86], [4.973, 4.565, 14.241], [6.868, 3.056, 15.108], [8.842, 10.474, 22.624], [3.454, 0.15, 18.282], [8.846, 1.346, 21.15], [3.595, 9.181, 22.248], [0.112, 0.392, 18.511], [1.844, 8.035, 22.678], [5.325, 0.951, 19.0], [10.389, 1.659, 16.96], [7.096, 10.431, 20.664], [3.594, 7.707, 20.862], [7.292, 1.456, 16.977], [8.815, 1.254, 19.128], [9.105, 9.486, 18.182], [5.388, 2.267, 16.456], [0.094, 2.465, 20.857], [1.638, 2.734, 16.178], [1.525, 4.032, 17.85], [7.095, 7.708, 20.861], [8.841, 5.223, 22.622], [2.079, 7.737, 17.382], [8.9, 4.057, 17.936], [3.889, 8.642, 18.095], [5.344, 2.782, 22.674], [3.59, 5.18, 20.668], [0.053, 5.212, 18.506], [2.4, 3.791, 14.543], [7.092, 5.182, 20.666], [3.593, 2.458, 20.861], [5.342, 5.223, 22.624], [3.593, 3.93, 22.251], [8.846, 2.782, 22.677], [1.842, 1.347, 21.146], [1.328, 0.918, 14.138], [5.345, 8.033, 22.675], [7.094, 3.929, 22.25], [1.844, 5.224, 22.631], [3.604, 7.063, 13.974], [9.84, 5.934, 14.495], [2.33, 0.828, 16.546], [3.582, 6.173, 16.954], [5.669, 3.788, 17.99], [9.219, 1.348, 14.385], [1.423, 9.353, 18.223], [3.294, 0.012, 14.836], [7.158, 6.306, 17.186], [6.798, 8.642, 14.648], [4.264, 2.032, 14.629]]}, "structure_after_r2SCAN": {"cell_angstrom": [10.5, 10.5, 28.0], "elements": "Si O Si Si Si O O O O Si O O Si O O O O O Si O O Si O O Si Si O Si O Si O O O O Si O O Si O Si O O O Si Si O Si Si Si O Si O O O Si O O O O O O O O Si O O O O O Si O O O Hf Hf Hf Hf Hf Hf O Hf O Hf O O O O O Hf Hf O O O O Hf O O O Hf O O O O O Hf O O O O Hf Hf Hf Hf O O O O O O O O Hf O Hf O O O Hf O O O O Hf O O O O Hf O Hf O O Hf O La La O O O O O Zr O Zr O", "tags": "11110110001110111110001100100110001001000111100100111100011001000011011112122121111121212221122221111212121121221211221111211221112211222222122211111111111", "positions_angstrom": [[8.775, 10.024, 11.11], [7.225, 9.879, 11.66], [6.428, 8.43, 11.59], [2.334, 7.392, 9.59], [8.864, 7.868, 6.481], [-0.029, 2.17, 12.159], [1.376, 6.387, 10.407], [5.533, 2.681, 6.818], [7.373, 4.471, 6.178], [2.384, 2.802, 9.034], [2.968, 9.756, 12.825], [9.171, 3.608, 10.352], [3.795, 3.302, 13.7], [10.433, 10.126, 8.709], [4.69, 10.33, 10.704], [8.776, 0.789, 10.041], [9.051, 8.548, 10.396], [3.154, 1.616, 9.78], [8.089, 7.525, 9.55], [9.747, 3.645, 5.529], [7.304, 3.575, 8.622], [9.928, 2.061, 5.909], [7.74, 5.148, 14.018], [9.836, 10.231, 12.333], [4.35, 5.27, 8.938], [6.373, 3.944, 7.328], [2.652, 8.692, 10.475], [0.784, 9.171, 7.697], [3.167, 4.187, 8.819], [1.55, 5.835, 11.918], [0.404, 4.666, 12.037], [6.188, 0.344, 5.799], [8.029, 0.079, 7.645], [1.421, 7.861, 8.382], [0.054, 3.354, 11.123], [2.064, 2.247, 7.57], [4.922, 0.519, 8.152], [5.324, 3.448, 11.202], [10.311, 8.581, 6.56], [8.949, 4.845, 6.311], [3.718, 6.763, 9.017], [1.165, 6.799, 13.171], [7.105, 7.648, 12.832], [8.548, 4.498, 9.185], [4.65, 1.042, 9.666], [1.906, 10.106, 7.013], [2.13, 1.106, 6.437], [6.576, 4.097, 13.83], [5.07, 1.144, 6.652], [5.334, 5.141, 7.669], [3.711, 9.33, 11.49], [4.825, 8.192, 11.918], [5.626, 2.211, 10.187], [8.287, 5.951, 9.861], [7.746, 10.481, 6.039], [3.649, 1.097, 5.853], [9.071, 6.394, 5.806], [5.166, 4.799, 10.297], [4.01, 3.04, 12.107], [9.815, 1.931, 7.538], [0.899, 1.515, 5.438], [5.289, 9.709, 14.26], [9.45, 4.824, 7.868], [9.256, 0.728, 8.477], [8.181, 7.773, 7.966], [7.981, 8.925, 5.599], [3.094, 5.515, 12.138], [6.542, 3.583, 12.277], [8.751, 1.072, 5.322], [10.355, 1.007, 13.276], [6.593, 7.85, 10.09], [1.114, 3.119, 9.95], [6.753, 8.726, 17.184], [7.083, 8.975, 22.032], [5.314, 7.214, 17.184], [8.833, 6.391, 20.933], [5.33, 1.139, 20.931], [3.518, 4.548, 18.114], [5.331, 6.388, 20.934], [5.551, 7.182, 15.198], [7.149, 4.748, 18.38], [8.706, 7.878, 15.257], [8.827, 2.455, 15.864], [5.283, 5.998, 18.81], [1.83, 10.27, 22.402], [4.664, 0.245, 16.48], [0.086, 4.982, 20.454], [1.875, 6.12, 18.774], [0.082, 8.978, 22.033], [1.831, 6.389, 20.938], [0.078, 10.232, 20.449], [1.863, 1.091, 18.888], [0.098, 6.563, 16.836], [3.579, 10.227, 20.447], [0.082, 3.725, 22.035], [7.082, 2.252, 20.643], [1.829, 2.576, 22.458], [3.532, 2.95, 16.837], [8.67, 7.567, 17.19], [10.306, 3.73, 15.354], [8.868, 6.244, 18.853], [8.833, 7.826, 22.46], [2.647, 8.417, 15.429], [5.331, 10.268, 22.404], [7.209, -0.026, 18.279], [0.082, 7.508, 20.643], [4.954, 4.464, 14.115], [6.829, 2.98, 15.022], [8.829, 10.268, 22.408], [3.438, -0.048, 18.121], [8.833, 1.14, 20.933], [3.582, 8.975, 22.031], [0.108, 0.21, 18.287], [1.831, 7.829, 22.462], [5.323, 0.771, 18.801], [10.366, 1.515, 16.772], [7.083, 10.225, 20.447], [3.581, 7.501, 20.646], [7.263, 1.285, 16.796], [8.806, 1.071, 18.912], [9.078, 9.301, 17.999], [5.363, 2.11, 16.319], [0.081, 2.26, 20.64], [1.601, 2.514, 15.903], [1.5, 3.839, 17.647], [7.082, 7.502, 20.644], [8.828, 5.018, 22.405], [2.067, 7.562, 17.179], [8.845, 3.876, 17.701], [3.878, 8.453, 17.917], [5.332, 2.576, 22.457], [3.578, 4.975, 20.451], [0.048, 5.019, 18.273], [2.395, 3.718, 14.36], [7.079, 4.976, 20.449], [3.58, 2.252, 20.644], [5.329, 5.017, 22.407], [3.58, 3.724, 22.035], [8.833, 2.576, 22.46], [1.829, 1.141, 20.929], [1.232, 1.009, 14.164], [5.332, 7.827, 22.458], [7.082, 3.724, 22.033], [1.831, 5.019, 22.414], [3.637, 6.836, 13.864], [9.85, 5.839, 14.299], [2.307, 0.624, 16.423], [3.574, 6.001, 16.725], [5.626, 3.621, 17.815], [9.108, 1.317, 14.277], [1.404, 9.155, 18.036], [3.324, -0.139, 14.742], [7.141, 6.153, 16.998], [6.808, 8.557, 14.572], [4.232, 1.912, 14.49]]}, "run_times": ["melt and quench of 2 cells with the learned potential PET-MAD, 64 runs (155 atoms): 3,767 to 5,596 s each on 4 vCPUs (AMD EPYC, Intel Xeon).", "r²SCAN relaxation, 128 runs (155 atoms): 109 to 782 s each on 16 vCPUs (AMD EPYC, Intel Xeon).", "HSE06 single point, 3 runs (155 atoms): 532 to 714 s each on 16 vCPUs (AMD EPYC, Intel Xeon)."]}